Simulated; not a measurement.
{"formula": "Hg4Te3S", "space_group": "P-4m2", "property": "orbital make-up of the electronic states", "method": {"name": "r²SCAN+rVV10, with Löwdin's projections of the states", "program": "our DFT code", "known_error": "In our tests on 61 crystals, our DFT code and VASP agreed within 0.05 eV on a centre and 1 point on a share nine times in ten, but another choice of orbitals often changes a share by 10 to 60% of itself, and typically moves a centre by 0.1 eV, or by 0.3 for an early metal's d and 0.7 for a metal's p."}, "notes": ["Our DFT code projects the states on free atoms' orbitals, made orthogonal by Löwdin's method, and our own script averages over energy, so counts and shares are approximate.", "A shell's centre is the mean energy of the middle 80% of its filled states, over all its element's atoms, and its marks are the means around their 10% and 90% points. Its count includes its share of the bonds, so a formally empty shell has one too.", "Energies are from the Fermi level, and states are counted down to −17 eV. A shell may have gaps between its marks, so its centre is a mean and needn't be a level. Weight in a distant band can pull a mark far out, and the centre too.", "Densities of states are of both spins, and are converged to about 5%, except beside narrow peaks and in dips. Those at the Fermi level are averaged over about 0.1 eV, so beside a steep edge they take in its tail.", "The rest of the states lies in shells that aren't named, such as most elements' outer s, or in no orbital, as between the atoms. Most metals' empty p shells aren't projected on, so their neighbours' counts and shares take in part of that weight.", "These states are calculated without spin–orbit coupling, which would split Hg 5d and Te 5p."], "caution": "The crystal's structure or ground state is in some doubt; see the notes after the results.", "structure": {"cell": {"a": 4.521, "c": 12.639}, "sites": [["Hg", "2g", 0, 0.5, 0.1328], ["Hg", "2g", 0, 0.5, 0.6036], ["Te", "1a", 0, 0, 0], ["Te", "2f", 0.5, 0.5, 0.2648], ["S", "1d", 0, 0, 0.5]], "relaxed_in": "r²SCAN+rVV10", "starting_structure": "a calculated one, made by putting other elements into a structure from the Materials Project or the Crystallography Open Database and relaxing it with the learned potential PET-OMat"}, "values": {"filled_shells": {"Hg 5d": {"electrons_per_atom": 10.0, "centre_eV": -7.01, "lower_mark_eV": -7.4, "upper_mark_eV": -6.0}, "Te 5s": {"electrons_per_atom": 1.9, "centre_eV": -11.33, "lower_mark_eV": -11.8, "upper_mark_eV": -6.8}, "Te 5p": {"electrons_per_atom": 4.8, "centre_eV": -2.46, "lower_mark_eV": -6.3, "upper_mark_eV": -0.8}, "S 3p": {"electrons_per_atom": 5.0, "centre_eV": -3.0, "lower_mark_eV": -6.7, "upper_mark_eV": -1.1}}, "states_at_the_fermi_level_per_eV_per_atom": 0.006, "mean_states_per_eV_per_atom_in_ranges_from_the_fermi_level": {"−1.5 to 0 eV": 0.52, "−0.3 to 0 eV": 0.14, "0 to 0.3 eV": 0.002, "0 to 1.5 eV": 0.079}, "shares_at_the_fermi_level_percent": {"Te 5p": 76, "S 3p": 12, "Hg 5d": 10, "the rest": 2}, "states_at_the_fermi_level_per_eV_per_atom_of_its_element": {"Hg 5d": 0.001, "Te 5s": 0.0, "Te 5p": 0.011, "S 3p": 0.005}}, "ground_state": {"method": "r²SCAN+rVV10", "program": "our DFT code", "energy_above_hull_meV_per_atom": 30, "magnetic_order": "none"}, "notes_on_the_results": {"notes": ["Within 1.5 eV of the Fermi level the density of states, per eV and atom and averaged over about 0.1 eV, is highest (0.86) at the lower end of that range. Within 1.5 eV of the Fermi level it is lowest (0.002) at +0.15 eV.", "The remaining notes are on the crystal's structure and ground state.", "The ground state's bands, in r²SCAN+rVV10, touch or overlap only slightly, and that functional can close a real gap."]}, "run_times": {"this_property": ["Our DFT code, r²SCAN+rVV10 single point with density of states (8 atoms, 192 k-points, 1,350-point k-mesh for the density of states): 29 s on 16 vCPUs (AMD EPYC)."]}}